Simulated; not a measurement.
{"formula": "CuAu5Zn6", "space_group": "Immm", "property": "electric field gradients and quadrupole couplings", "method": {"name": "r²SCAN", "program": "dft", "known_error": "In our tests on 74 crystals, 83 quadrupole couplings of various elements lay typically 10% from the measured ones, and within 25% four times in five, though small ones can be far off."}, "notes": ["The gradients are for atoms at rest. Vzz is the tensor's principal value of largest size. A coupling is the size of eQVzz/h, for the isotope's tabulated quadrupole moment Q (Stone, IAEA, INDC(NDS)-0833, 2021). A site's number counts its element's sites in the structure's order. The gradients are calculated with harder PAW data than usual, which can change the gradients at elements other than Au by about a tenth.", "Spin–orbit coupling is left out, which can move the gradients at and beside Au. In our tests it moved some heavy elements' by next to nothing, and Bi's in Bi₂Se₃ by over half."], "caution": "Some of these results are doubtful; see the notes after them.", "structure": {"cell": {"a": 4.317, "b": 6.487, "c": 12.985}, "sites": [["Cu", "2a", 0, 0, 0], ["Au", "2d", 0.5, 0, 0.5], ["Au", "4i", 0, 0, 0.33], ["Au", "4j", 0.5, 0, 0.1628], ["Zn", "4h", 0, 0.2558, 0.5], ["Zn", "8l", 0, 0.2456, 0.1619]], "relaxed_in": "r²SCAN", "starting_structure": "a calculated one from the Alexandria database"}, "values": {"sites": {"Cu": {"Vzz_1e21_V_per_m2": 0.83, "asymmetry": 0.3, "isotope": "63Cu", "quadrupole_coupling_size_MHz": 4.43, "highest_NQR_line_MHz": 2.25}, "Zn1": {"Vzz_1e21_V_per_m2": -0.89, "asymmetry": 0.25, "isotope": "67Zn", "quadrupole_coupling_size_MHz": 2.63, "highest_NQR_line_MHz": 0.78}, "Zn2": {"Vzz_1e21_V_per_m2": 1.31, "asymmetry": 0.25, "isotope": "67Zn", "quadrupole_coupling_size_MHz": 3.85, "highest_NQR_line_MHz": 1.14}}}, "ground_state": {"method": "r²SCAN", "program": "dft", "energy_above_hull_meV_per_atom": 19, "magnetic_order": "none"}, "notes_on_the_results": {"notes": ["At Au1, a coarser mesh of k-points changes the gradient by 22%.", "By Löwdin's projections, Au1's d orbitals hold 9.78 electrons, and dxy + dx²−y² − (dxz + dyz)/2 − dz² is −0.01, with z along the axis of Vzz; Au2's d orbitals hold 9.79 electrons, and dxy + dx²−y² − (dxz + dyz)/2 − dz² is 0.00, with z along the axis of Vzz; Au3's d orbitals hold 9.78 electrons, and dxy + dx²−y² − (dxz + dyz)/2 − dz² is −0.01, with z along the axis of Vzz. These counts move charge from anions to cations, so they compare only between sites with like neighbours, and to about 0.03 electron. A positive imbalance makes Vzz more positive, but uneven p orbitals, which aren't counted, often outweigh it.", "At Cu, Zn1 and Zn2, a coarser mesh of k-points may change the gradient by up to a quarter, or by 0.04 × 10²¹ V/m² where it is small."]}, "run_times": {"this_property": ["r²SCAN single point with electric field gradients (12 atoms, 1,024 k-points, 800 eV cutoff): 62 s on 16 vCPUs (AMD EPYC).", "r²SCAN single point with electric field gradients (12 atoms, 480 k-points, 800 eV cutoff): 1.7 min on 4 vCPUs (AMD EPYC).", "r²SCAN single point (12 atoms, 480 k-points): 49 s on 4 vCPUs (AMD EPYC).", "Together these used 27 vCPU-minutes."]}}